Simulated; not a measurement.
{"fragment": "CH3CNC(CH2)CH2", "formula": "C5H7N", "face": "CoSi₂(110)", "about": "Part of a network of reactions for the thermal atomic layer deposition of CoSi2 on itself. The slab was cut from the crystal at rev-vdW-DF2's lattice (a = 5.349 Å), and is 7.6 Å thick, with its lowest 60% of atoms held and Co and Si outermost. In rev-vdW-DF2 its surface energy is 16% above that of the lowest face that was tried, (111), at chemical potentials midway between those of the film's equilibria with its two neighbouring solids. In rev-vdW-DF2's tests of this slab with Cl, CO and an adatom, a finer k-mesh than the energies' moved an energy of adsorption by up to 0.03 eV (1.8%), a wider cell (where the site was the same) by 0.02 eV (1.3%), and more held layers by 0.03 eV (1.8%), where the percentages are of those energies' mean size.", "method": "Plane-wave PAW DFT. rev-vdW-DF2 made the structures and vibrations, from starts that learned potentials proposed, and r²SCAN+rVV10, optB88-vdW and RPBE are single points on those structures. optB88-vdW is close kin to rev-vdW-DF2, so their agreement shows little, and RPBE has no dispersion, so it binds large fragments too weakly. A star marks what is adsorbed. Each fragment is alone in its cell on a clean face, where a film that grows is crowded and rough. Energies are electronic, with no zero-point energy unless they say so. The slab is Co30Si60, with its lowest 54 atoms held, in a cell of 1.21 nm² by 25 Å, with a dipole correction. Its k-mesh is 2×2 shifted for structures and 3×3 shifted for energies, which are extrapolated from a Gaussian smearing of 0.2 eV. Each energy had a search for lower electronic states. rev-vdW-DF2's also tested for a magnet, and the other methods have spin only where it found one. Free molecules and solids were relaxed in rev-vdW-DF2 too, in cells and meshes of their own, and each method has one cutoff for them and the slab. Atoms count as bonded within 1.22 times the sum of their covalent radii plus 0.1 Å, and hollows of different stacking aren't told apart. Wavenumbers are with the slab held still, so by the reduced mass the stretch of a bond to one of its atoms is too low, by up to about half where that atom is much the lighter.", "search": "The learned potential PET-MAD relaxed 112 starts, which were made by docking it at random sites. It then tried 96 changes to the lowest. Another learned potential relaxed 144 more starts. DFT relaxed 5 of the proposed structures.", "known_errors": ["Against 9 binding energies of H, O and small molecules on Ru, Rh and Ir, derived from measurements, the mean absolute error was 0.33 eV (29% of the mean size) in rev-vdW-DF2, 0.49 (43%) in r²SCAN+rVV10, 0.33 (29%) in optB88-vdW and 0.29 (25%) in RPBE. In rev-vdW-DF2, all of them were too strong. RPBE's error is mostly that of NH₃ and two alkanes, which it binds too weakly or not at all. In rev-vdW-DF2, 7 differences between them of over 0.2 eV (0.61 on average) were 25% off, and 100% had the right sign. So rev-vdW-DF2 missed our pass mark (0.2 eV and 25%, with differences under 50% off and 85% right in sign). Trends between faces are barely tested. No measured case had a halogen, a precursor or a large ligand, or was on Mo or a compound.", "A random 75 early fragments were searched again, about three times as hard and from another seed. In rev-vdW-DF2 that found a state over 0.1 eV lower (3% of a mean formation energy) in 6 of them, by at most 0.8 eV. The larger ones among them had had about 50 to 65 starts on PET-MAD, where later ones have 112."], "first_starts_that_became_something_else_on_PET-MAD": {"CH2CCH2* + CH3CN*": 1, "cyclo[C(CH2)2C(CH3)N]*": 1, "cyclo[C(CH2)CH2C(CH3)N]*": 1}, "formation_energy_eV": {"reaction": "5 CH4(g) + NH3(g) → CH3CNC(CH2)CH2* + 8 H2(g)", "rev-vdW-DF2": 4.48, "r²SCAN+rVV10": 4.93, "optB88-vdW": 4.42, "RPBE": 6.65, "range": "2.23 eV, 44% of their mean size (0.51 eV without RPBE)", "signs": "agree"}, "in_rev-vdW-DF2": {"bonded": "C to 1 Co and 1 Si; C to 1 Si; N to 1 Co; C to 2 Si", "bonds_to_the_slab_Å": {"C1–Si(s)": [2.07], "C1–Co(s)": [2.33], "C5–Si(s)": [1.94], "N8–Co(s)": [2.09], "C9–Si(s)": [1.92, 2.0]}, "own_bonds_Å": {"C1–C4": 1.46, "C4–C5": 1.48, "C4–N8": 1.33, "N8–C9": 1.47, "C9–C10": 1.52}, "bader_charge_e": -2.27, "bader_charges_e": {"C1": -0.49, "C4": 0.53, "C5": -0.59, "N8": -1.09, "C9": -0.83, "C10": 0.03}, "work_function_eV": {"clean": 5.09, "with_it": 4.47}, "d_band_centre_of_the_bonded_atoms_when_clean_eV": -1.17, "largest_move_of_a_slab_atom_Å": 0.48, "poses_and_their_eV_above_it_on_the_structures_mesh": [["C to 1 Co and 1 Si; C to 1 Si; N to 1 Co; C to 2 Si", 0.0], ["C to 1 Si (×2); C to 1 Co (×2); N to 1 Si", 0.08], ["C to 1 Co and 1 Si (×2); H to 1 Co; C to 1 Si; N to 1 Si", 0.09], ["C to 1 Co; C to 1 Si; N to 1 Si; C to 1 Co and 1 Si", 0.28]], "structure_Å": "C1 0.00 0.00 1.67; H2 0.63 -0.54 2.39; H3 0.23 1.11 1.76; C4 -1.41 -0.36 1.70; C5 -1.71 -1.80 1.82; H6 -0.86 -2.41 2.14; H7 -2.60 -2.00 2.44; N8 -2.41 0.41 1.28; C9 -2.30 1.88 1.24; C10 -2.40 2.51 2.61; H11 -3.29 2.14 3.14; H12 -1.51 2.27 3.23; H13 -2.47 3.60 2.52; Co(s) 0.99 1.33 0.03; Si(s) 0.55 -0.89 -0.12; Si(s) -2.26 -2.14 -0.01; Co(s) -3.92 -0.36 0.05; Si(s) -3.68 2.01 -0.10; Si(s) -0.96 2.66 -0.02"}, "doubts": ["Some of these results are doubtful; see the notes after them."], "notes_on_the_results": {"doubts": ["It moves distant atoms of the slab by up to 0.48 Å, so its energy may include a change of the face itself."]}, "run_times": ["a search for a fragment's poses with the learned potential PET-MAD (103 atoms): 849 s on 16 vCPUs (Intel Xeon).", "relaxations with a learned potential, and not DFT (103 atoms): 33 s on one shared H100.", "rev-vdW-DF2 relaxation of a slab, 6 runs (90 to 103 atoms): 25 to 406 s each on 16 vCPUs (AMD EPYC, Intel Xeon).", "rev-vdW-DF2 single point on a slab, with a search for lower electronic states, 4 runs (90 to 103 atoms): 59 to 470 s each on 16 vCPUs (AMD EPYC, Intel Xeon).", "r²SCAN+rVV10 single point on a slab, with a search for lower electronic states, 2 runs (90 to 103 atoms): 132 to 232 s each on 16 vCPUs (AMD EPYC, Intel Xeon).", "optB88-vdW single point on a slab, with a search for lower electronic states, 2 runs (90 to 103 atoms): 99 to 154 s each on 16 vCPUs (Intel Xeon).", "RPBE single point on a slab, with a search for lower electronic states, 2 runs (90 to 103 atoms): 38 to 39 s each on 16 vCPUs (AMD EPYC).", "rev-vdW-DF2 force constants of an adsorbate by finite differences in the DFT code, 3 runs (103 atoms): 335 to 1,107 s each on 16 vCPUs (AMD EPYC, Intel Xeon)."]}